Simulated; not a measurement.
{"material": "anatase TiO₂ with 1 Be for Ti and 2 F for O in 8 formula units, in the lowest arrangement found, stress-free", "wanted": "its permittivity, soft modes and gap, as a capacitor's dielectric", "series": ["anatase TiO₂ with 1 Be for Ti in 8 formula units, made neutral, in the lowest arrangement found, stress-free: what makes it neutral changes", "anatase TiO₂ with 1 M for Ti and 2 F for O in 8 formula units, in the lowest arrangement found, stress-free: M changes", "anatase TiO₂ with n times 1 Be for Ti and 2 F for O, in the lowest arrangement found, stress-free: the share changes"], "method": "Plane-wave PAW DFT in VASP 6.6.1 (a patched build, r10), at 0 K and without spin, in a neutral periodic cell, Ti₇BeO₁₄F₂. It has a cutoff of 600 eV, mostly the GW potentials, a correction for Pulay stress, and 8 k-points, moved a quarter of a step off Γ. The learned potential PET-MAD relaxed all 30 distinct arrangements of the added and missing atoms. It then searched for distortions from 204 shaken starts, and PBEsol relaxed its lowest 6 minima and went on from the lowest. The arrangements had two searches, of which the second and longer favoured symmetric ones, and replaced the first only if PBEsol put it 3 meV per formula unit lower. Each functional relaxed the atoms and the lattice itself, and went on downhill wherever a vibration at Γ was unstable, alone or with a strain, whose stiffness was taken from the learned potential. So only distortions with this cell's period were tried. Force constants are by central differences: along all 69 directions in PBEsol, and along the soft and polar ones (15 in r²SCAN+rVV10 and 22 in the LDA) in the others, with PBEsol's between the rest. Optical permittivities and Born charges are by perturbation theory, which VASP doesn't have for meta-GGAs. So each permittivity that is labelled r²SCAN+rVV10 has that functional's structure and forces, but PBEsol's optical part and Born charges on that structure. For fields of 1 MV/cm, the atoms are relaxed at fixed strain under the field's forces on their zero-field Born charges, with the symmetry that the field leaves. Gaps are on a finer mesh through Γ. A hybrid's is for the r²SCAN+rVV10 structure, as PBEsol's gap there plus the hybrid's change from it on a coarse mesh. The dielectric-dependent hybrid is PBE0 with its share of exact exchange set to 1 over PBEsol's mean optical permittivity there.", "definitions": "Permittivities are relative and at fixed strain, for one domain with classical ions at 0 K, and have no part from moving walls, hopping defects or carriers. a, b and c are the conventional axes of the ideal anatase structure, as this cell deforms them. Where it shears them, values along a, b and c are along the three perpendicular directions that lie nearest to them. A mean is a third of the trace. A numerical range is for every force constant being 0.1 eV/Å² stiffer or softer, and a permittivity is given as over a value where a direction that carries a dipole is too flat to resolve. The permittivity between two fields is the change in electric displacement over the change in field, each applied to the relaxed cell. An axis's soft mode is the lowest transverse vibration that gives at least a tenth of the ions' permittivity along it, or else the one that gives most. Where several give about a tenth, a slight change in the forces can change which that is. A negative frequency is an imaginary one. A polar distortion is one that allows a polarisation which the ions on their ideal sites wouldn't, and may be only a dopant's off-centring. Shifts are from the nearest ideal sites, less the anions' mean shift. Their polarisation has no part from the electrons, and includes that of the atoms that move around a dopant or vacancy, which isn't ferroelectricity. Space groups hold within 0.012 Å, and coordinations are Hoppe's effective ones. A cell's framework is the bonds of the cations on Ti's sites, up to 1.3 times each one's mean length. The cell counts as its phase while it keeps most of the ideal framework's bonds, gains few others, and keeps roughly its shape, so it may be tilted, distorted, or rebuilt around a dopant.", "known_errors": ["Against measurements, where the first method is judged by marks that were set beforehand. In these checks alone, a cell with any polar distortion counts as having a 1/ε of 0, since none of the measured crystals is ferroelectric.", "1/ε of rutile, anatase, SnO₂ and GeO₂ at room temperature, in r²SCAN+rVV10, PBEsol and the LDA: 7 values are off by a mean 27%, 31% and 21%, or with signs −23%, −31% and −19% (mark 20%). That misses.", "1/ε of rutile, titanates and BaZrO₃ under 50 K, in r²SCAN+rVV10, PBEsol and the LDA: 6 values are off by a mean 32%, 49% and 31%, or with signs −27%, −49% and −2.7% (mark 20%). That misses.", "1/ε between undoped oxides or their axes, in r²SCAN+rVV10, PBEsol and the LDA: 20 changes are off by 23%, 24% and 26% of their mean size (mark 50%); the sign is right in 20, 20 and 20 of 20 (mark 80%). That passes. Scored again afterwards, with each polar cell's own permittivity: 20 changes are off by 24%, 26% and 26% of their mean size; the sign is right in 20, 19 and 20 of 20.", "1/ε with doping or alloying, in rutile, perovskites and MgO, where Al in rutile has only a sign, in r²SCAN+rVV10, PBEsol and the LDA: 7 changes are off by 132%, 122% and 136% of their mean size (mark 50%); the sign is right in 8, 5 and 7 of 10 (mark 80%). That misses. Scored again afterwards, with each polar cell's own permittivity: 7 changes are off by 62%, 72% and 63% of their mean size; the sign is right in 8, 6 and 7 of 10.", "SrTiO₃'s permittivity between ±1 MV/cm at room temperature, from a fit that is probably extrapolated, and which of two directions in rutile a field lowers more, in r²SCAN+rVV10, PBEsol and the LDA: 1 value is off by 39%, 54% and 17%, or with signs 39%, 54% and 17% (mark 30%); the sign is right in 1, 1 and 1 of 1 (mark 100%). That misses.", "Undoped oxides' soft modes at room temperature, in r²SCAN+rVV10, PBEsol and the LDA: 11 values are off by a mean 17%, 27% and 15%, or with signs −14%, −27% and −9% (mark 15%). That misses.", "Undoped oxides' lattice constants at room temperature, in r²SCAN+rVV10, PBEsol and the LDA: 12 values are off by a mean 0.2%, 0.3% and 1.2%, or with signs −0.2%, −0.3% and −1.2% (mark 0.5%). That passes.", "Undoped oxides' optical permittivity, which for the first method is PBEsol's on its structure, in r²SCAN+rVV10, PBEsol and the LDA: 7 values are off by a mean 15%, 16% and 15%, or with signs 15%, 16% and 15% (mark 10%). That misses.", "Undoped oxides' gaps, mostly optical ones, in HSE06, the dielectric-dependent hybrid, r²SCAN+rVV10, PBEsol and the LDA: 18 values are off by a mean 8%, 6%, 29%, 42% and 40%, or with signs −2.6%, 3.0%, −29%, −42% and −40% (mark 10%); 11 changes are off by 38%, 20%, 38%, 48% and 43% of their mean size (mark 50%); the sign is right in 10, 11, 10, 9 and 10 of 11 (mark 80%). That passes.", "A ferroelectric cell's permittivity is that of one frozen domain. So a dopant or strain that makes it more polar can lower it here, and yet raise it at room temperature, by bringing the Curie point nearer. No such permittivity has a check against measurements.", "A finer k-mesh moved a soft mode's force constant by up to 0.1 eV/Å² in rutile, anatase and SrTiO₃, which is about 3% of a permittivity of 100, and 30% of one of 1,000. Equivalent axes can differ by as much. Four cases were repeated whole on finer meshes, which moved their gaps by under 1%.", "In the first 63 repeats in Quantum ESPRESSO, with other potentials, PBEsol's 1/ε differed by a median 3%. Soft crystals differed more: KTaO₃'s permittivity was about 330 here and 2,500 there, and BaO's 109 and 75.", "A doped cell is one arrangement, and not an average over them. So the arrangement, and the cell's shape, can decide the sign of a change, and of a trend with the share.", "The learned potential slightly favours polar forms. Of the first 135 cells that were searched again from another seed, two ended lower, by 1 and 4 meV per formula unit. "], "doubts": ["Some of these results are doubtful; see the notes after them."], "static_permittivity_along_a_b_c": {"r²SCAN+rVV10": [49.2, 36.3, 22.8], "PBEsol": [53.8, 40.3, 24.1], "LDA": [43.2, 36.0, 22.1]}, "mean_static_permittivity": {"r²SCAN+rVV10": 36.1, "PBEsol": 39.4, "LDA": 33.8}, "principal_static_permittivities": {"r²SCAN+rVV10": [21.5, 36.8, 50.0], "PBEsol": [22.7, 40.7, 54.7], "LDA": [21.3, 36.2, 43.9]}, "optical_permittivity_along_a_b_c": {"PBEsol on the r²SCAN+rVV10 structure": [6.05, 5.53, 5.44], "PBEsol": [6.04, 5.51, 5.43], "LDA": [6.1, 5.6, 5.47]}, "along a (the most polarisable axis in PBEsol)": {"static_permittivity's_numerical_range": {"r²SCAN+rVV10": [48.3, 50.3], "PBEsol": [52.5, 55.1], "LDA": [42.5, 44.1]}, "permittivity_between_fields_of_±1_MV_per_cm": {"r²SCAN+rVV10": 48.7, "PBEsol": 52.5, "LDA": 42.9}, "polarisation_gained_in_each_field_uC_per_cm2": {"r²SCAN+rVV10": [4.29, 4.17], "PBEsol": [4.62, 4.5], "LDA": [3.72, 3.71]}, "energy_stored_in_each_field_J_per_cm3": {"r²SCAN+rVV10": [2.13, 2.06], "PBEsol": [2.28, 2.21], "LDA": [1.85, 1.84]}}, "soft_mode_along_a_b_c_per_cm": {"r²SCAN+rVV10": [140, 242, 356], "PBEsol": [129, 229, 343], "LDA": [223, 263, 364]}, "its_share_of_the_ions'_permittivity": {"r²SCAN+rVV10": [0.12, 0.12, 0.21], "PBEsol": [0.13, 0.19, 0.16], "LDA": [0.12, 0.25, 0.12]}, "the_cell's_lowest_and_highest_optical_vibration_per_cm": {"PBEsol": [72, 953]}, "gap_eV": {"r²SCAN+rVV10": 2.63, "PBEsol": 2.21, "LDA": 2.18, "HSE06": 3.8, "dielectric-dependent hybrid": 3.85}, "dielectric-dependent_hybrid's_share_of_exact_exchange": 0.176, "space_group": {"r²SCAN+rVV10": "P1, with a polar distortion", "PBEsol": "P1, with a polar distortion", "LDA": "P1, with a polar distortion"}, "a_b_c_A": {"r²SCAN+rVV10": [3.742, 3.819, 9.453], "PBEsol": [3.737, 3.82, 9.492], "LDA": [3.706, 3.781, 9.395]}, "angles_deg": {"r²SCAN+rVV10": [90.6, 90.0, 90.0], "PBEsol": [90.7, 90.1, 90.0], "LDA": [90.6, 89.9, 90.0]}, "volume_per_formula_unit_A3": {"r²SCAN+rVV10": 33.77, "PBEsol": 33.87, "LDA": 32.91}, "mean_polar_shift_of_Ti_along_a_b_c_A": {"r²SCAN+rVV10": [-0.009, -0.012, -0.073], "PBEsol": [-0.008, -0.01, -0.073], "LDA": [-0.01, -0.007, -0.069]}, "polarisation_of_the_ions'_shifts_by_formal_charges_uC_per_cm2": {"r²SCAN+rVV10": 17.5, "PBEsol": 17.5, "LDA": 17.1}, "what_explains_them_in_r²SCAN+rVV10": {"by_element": {"Ti": {"mean_bond_A": 1.935, "shortest_bond_A": 1.808, "coordination": 5.8, "largest_shift_A": 0.16, "mean_PBEsol_born_charge_along_a_b_c_e": [6.21, 5.74, 5.35]}, "Be": {"mean_bond_A": 1.56, "shortest_bond_A": 1.539, "coordination": 3.0, "largest_shift_A": 0.9, "mean_PBEsol_born_charge_along_a_b_c_e": [2.43, 2.15, 2.52]}, "O": {"largest_shift_A": 0.25, "mean_PBEsol_born_charge_along_a_b_c_e": [-3.07, -2.7, -2.66]}, "F": {"largest_shift_A": 0.28, "mean_PBEsol_born_charge_along_a_b_c_e": [-1.47, -2.23, -1.35]}}, "framework's_bonds": {"ideal": 48, "lost": 3, "new": 0}, "valence_edge": {"over_the_mean_potential_at_the_oxygen_cores_eV": 122.31, "elements'_shares": {"O": 0.97}}, "conduction_edge": {"over_the_mean_potential_at_the_oxygen_cores_eV": 124.94, "elements'_shares": {"Ti": 0.97}}}, "changes": {"from": "anatase TiO₂, stress-free", "1000 over the mean static permittivity": {"r²SCAN+rVV10": 6.7, "PBEsol": 6.1, "LDA": 7.2, "methods_agree_on_the_sign": "yes"}, "the permittivity between fields of ±1 MV/cm along the most polarisable axis": {"r²SCAN+rVV10": -8.6, "PBEsol": -10.1, "LDA": -10.2, "methods_agree_on_the_sign": "yes"}, "the gap, in eV": {"r²SCAN+rVV10": 0.08, "PBEsol": 0.07, "LDA": 0.07, "HSE06": 0.11, "dielectric-dependent hybrid": 0.35, "methods_agree_on_the_sign": "yes"}}, "r²SCAN+rVV10_structure": {"cell_A": [[3.742, 3.82, -0.018], [3.741, -3.818, 0.02], [-0.002, 0.048, -9.453]], "fractional_positions": {"Ti": "0.9949 0.5056 0.5001; 0.4890 0.0006 0.5008; 0.2484 0.2654 0.2536; 0.9819 0.9796 0.9992; 0.2395 0.7580 0.7615; 0.7536 0.2426 0.7538; 0.7393 0.7606 0.2544", "Be": "0.6305 0.4642 0.0463", "O": "0.0135 0.5159 0.2903; 0.0086 0.4904 0.7104; 0.9759 0.9889 0.7842; 0.4800 0.9822 0.2895; 0.2536 0.2614 0.4545; 0.4811 0.0162 0.7095; 0.9844 0.0152 0.2056; 0.2349 0.7621 0.5398; 0.2402 0.7694 0.9526; 0.7511 0.2470 0.5390; 0.7505 0.7333 0.0410; 0.7380 0.7473 0.4591; 0.7397 0.2531 0.9547; 0.5266 0.4663 0.2032", "F": "0.2326 0.2555 0.0356; 0.5121 0.5193 0.7611"}}, "notes_on_the_results": {"doubts": ["In r²SCAN+rVV10, PBEsol and the LDA the cell is polar, so its permittivity may be a frozen ferroelectric's, and far from that at room temperature."]}, "run_times": ["a search with the learned potential PET-MAD (24 atoms): 278 s on 16 vCPUs (AMD EPYC).", "a search with the learned potential PET-MAD (24 atoms): 427 s on 32 vCPUs (AMD EPYC).", "PBEsol relaxation in VASP, 7 runs (24 atoms): 117 to 217 s each on 16 vCPUs (AMD EPYC).", "PBEsol forces on displaced atoms in VASP, 6 runs (24 atoms): 797 to 1,256 s each on 16 vCPUs (AMD EPYC).", "r²SCAN+rVV10 relaxation in VASP (24 atoms): 739 s on 16 vCPUs (Intel Xeon).", "PBEsol permittivity and Born charges by perturbation theory in VASP, 2 runs (24 atoms): 464 to 738 s each on 16 vCPUs (AMD EPYC, Intel Xeon).", "r²SCAN+rVV10 forces on displaced atoms in VASP, 4 runs (24 atoms): 579 to 1,132 s each on 16 vCPUs (AMD EPYC, Intel Xeon).", "r²SCAN+rVV10 relaxation under constant forces in VASP, 2 runs (24 atoms): 644 to 839 s each on 16 vCPUs (AMD EPYC, Intel Xeon).", "r²SCAN+rVV10 levels on a fine mesh in VASP (24 atoms): 365 s on 16 vCPUs (Intel Xeon).", "PBEsol relaxation under constant forces in VASP, 2 runs (24 atoms): 174 to 178 s each on 16 vCPUs (AMD EPYC).", "PBEsol levels on a fine mesh in VASP, 2 runs (24 atoms): 178 to 303 s each on 16 vCPUs (AMD EPYC, Intel Xeon).", "LDA relaxation in VASP (24 atoms): 187 s on 16 vCPUs (AMD EPYC).", "LDA forces on displaced atoms in VASP, 7 runs (24 atoms): 78 to 639 s each on 16 vCPUs (AMD EPYC, Intel Xeon).", "LDA permittivity and Born charges by perturbation theory in VASP (24 atoms): 483 s on 16 vCPUs (AMD EPYC).", "LDA relaxation under constant forces in VASP, 2 runs (24 atoms): 136 to 177 s each on 16 vCPUs (AMD EPYC).", "LDA levels on a fine mesh in VASP (24 atoms): 307 s on 16 vCPUs (AMD EPYC).", "HSE06 single point in VASP (24 atoms): 710 s on 32 vCPUs (AMD EPYC).", "dielectric-dependent hybrid single point in VASP (24 atoms): 424 s on 32 vCPUs (Intel Xeon)."]}